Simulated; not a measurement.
{"property": "XPS core-level shifts at a defect", "host": "bulk hexagonal BN", "formula": "BN", "space_group": "P6_3/mmc", "defect": "B on a site of N next to O on a site of N", "symbol": "B_N–O_N(+1)", "charge": 1, "series": ["Core-level shifts of O in bulk hexagonal BN", "Core-level shifts of the host's atoms around a guest on a site of N next to B on a site of N in bulk hexagonal BN"], "method": "Every value is calculated by DFT, and not measured, in the plane-wave PAW program VASP 6.6.1. The cell has 168 sites, on the measured lattice (Wyckoff, Crystal Structures, volume 1, 1963), with one mean-value k-point, a cutoff of 410 eV and the PAW files B_GW, N and O. The start is the lowest state of this charge in an earlier search of many sites, shapes and spins, in r²SCAN and HSE06. Its relaxation is in the meta-GGA r²SCAN, as a closed shell. That state's bonds, charges and core levels are used to choose at most three atoms, within 5.5 Å of the defect. On that structure, r²SCAN, the screened hybrid HSE06 and the GGA PBEsol give each one's binding energy as the difference of two total energies (ΔSCF), without and with a whole core hole. Its electron leaves the cell, the valence electrons relax, and the atoms and the other core electrons are held. The hole has no spin, and there is no spin–orbit coupling. Such an energy holds a constant of the PAW file, so only its shift is given, from a reference in the same supercell. Our own code aligns each cell with the perfect one by its far atoms' core levels, and takes out the potential of a charged defect's images, as Kumagai and Oba's point charges (Phys. Rev. B 89, 195205) in the crystal's calculated static permittivity. Bader charges are from critic2, with the smooth valence density summed in the whole density's basins, so they can differ from all-electron ones. The warm-ups start from neutral atoms' density, which in a charged cell draws a harmless warning from VASP's mixer (BRMIX).", "definitions": "A positive shift is to a higher binding energy. It's that between two peaks of one sample, with one Fermi level, in the limit of few defects. A defect that moves the Fermi level also moves all the peaks together, which isn't counted. A charged defect's own potential is counted, with no screening by free carriers or by a nearby defect of the other sign. The initial-state part is from the Kohn–Sham core level in the ground state, and the screening part is the rest, which is negative where the electrons screen the hole better than at the reference. The final state is the one that an SCF with a closed shell reached, and there are no satellites, widths or intensities. Few atoms lie beside a dilute defect, so a shift doesn't show that its peak could be seen. A small v is a vacancy.", "lab_check": "This method missed its lab check, whose mark was a mean miss of 25%. On 36 shifts of a host's atom with one or two known bonds changed, r²SCAN's mean miss was 0.63 eV, or 56% of the measured shifts' mean size (59% in HSE06 and 52% in PBEsol). Of the 34 that were measured at 0.3 eV or more, it gave 33 the right sign and 1 almost no shift, but it gave the smaller shift of Si–H in silicon the wrong sign. All are lines of O, C, Si, Ge or As, so no metal's line was checked, and none was measured at a lone defect in a bulk crystal. They are of the same bond at a surface, at an interface or in a film, where its strain, screening and charge differ. Our shift was too large in 13 of the 14 where our defect was charged (mostly O–H), and too small in 15 of the 22 where it was neutral. On 6 shifts between two forms of a guest, mostly in heavily doped or implanted samples, r²SCAN's mean miss was 2.55 eV (89%), with every sign right. Most of that miss is from two shifts in SiO₂ between forms of opposite charge, which it made about 2.5 times too large.", "known_error": "In our tests in r²SCAN, a cell about twice as large moved 35 shifts at 16 charged defects by a mean 0.02 eV (1.5% of their mean size) and at most 0.08, and 12 shifts at 6 neutral ones by a mean 0.04 eV (6%) and at most 0.15, at a deep defect in silicon. A cutoff of 600 eV with harder PAW files for the light elements moved 20 shifts by a mean 0.01 eV (0.7%). Like atoms' core levels in the perfect cells differ by up to 0.04 eV, and mostly by under 0.01, so a shift of under 0.1 eV means little. Searching 61 defects again, with three times the random moves, found a lower state at 7 of their 183 stable charges (4%).", "notes": ["In our test on one pair of gas molecules, the frozen core of this PAW file for B made the B 1s shift 7% larger than all-electron ΔSCF's in PySCF."], "lines": [{"line": "O 1s", "atom": "O1", "which": "the defect's own O", "neighbours_in_r²SCAN": "3 B at 1.46 to 1.52 Å", "Bader_charge_in_r²SCAN_e": -1.63, "against": "the line of O_N(+1) in the same crystal", "shift_eV": {"r²SCAN": -0.37, "HSE06": -0.34, "PBEsol": -0.39}, "agreement_between_methods": "The three methods agree on the sign. They span 0.05 eV, or 14% of their mean size.", "parts_in_r²SCAN_eV": {"initial_state": -0.28, "screening": -0.09}, "alignment_and_images_included_in_r²SCAN_eV": 0.0, "reference_sites_in_r²SCAN": [{"neighbours": "3 B at 1.49 Å", "Bader_charge_e": -1.62}]}, {"line": "B 1s", "atom": "B2", "which": "part of the defect itself, on no site of B's own or sharing one", "neighbours_in_r²SCAN": "3 B at 1.59 to 1.61 Å", "Bader_charge_in_r²SCAN_e": 0.69, "against": "the line of B in the perfect crystal", "no_value": {"r²SCAN": "With the core hole, the far atoms feel about half of the usual charge or less, by a rough test of ours. So unless a filled defect level is only polarised, the valence band may have given the defect much of an electron, leaving a hole spread over the cell, whose energy this cell can't give."}}, {"line": "N 1s", "atom": "N10", "which": "of the N at and around the defect, the one with the largest initial-state shift, which is on or near a site of its own, 2.5 Å from the nearest part of the defect", "neighbours_in_r²SCAN": "3 B at 1.41 to 1.47 Å", "Bader_charge_in_r²SCAN_e": -2.21, "against": "the line of N in the perfect crystal", "shift_eV": {"r²SCAN": 1.35, "HSE06": 1.37, "PBEsol": 1.31}, "agreement_between_methods": "The three methods agree on the sign. They span 0.06 eV, or 4% of their mean size.", "parts_in_r²SCAN_eV": {"initial_state": 1.34, "screening": 0.01}, "alignment_and_images_included_in_r²SCAN_eV": 0.67, "reference_sites_in_r²SCAN": [{"neighbours": "3 B at 1.45 Å", "Bader_charge_e": -2.22}]}], "structure_in_r²SCAN": {"shape": "One O lies on a 3-fold site of N, with 3 B at 1.46 to 1.52 Å. One B lies 0.46 Å from a 3-fold site of N, with 3 B at 1.59 to 1.61 Å. Those two atoms are 2.61 Å apart.", "largest_force_eV_per_Å": 0.03, "triplet_above_the_closed_shell_at_this_structure_and_k_point_eV": 1.15, "nearest_and_most_shifted_atoms": {"columns": "atom, x, y and z (Å from the defect's middle), Bader charge (e), and initial-state shift (eV; B 1s, N 1s and O 1s) from its own site in the perfect crystal, or for one of the defect's own atoms from its reference", "rows": ["O1 0.634 -1.124 0.187 -1.63 -0.28", "B2 -0.633 1.124 -0.187 +0.69 -2.04", "B3 0.626 -2.580 0.266 +2.25 +2.25", "B4 -0.683 -0.452 0.013 +1.00 +1.08", "B5 1.912 -0.298 0.211 +2.24 +2.59", "B6 0.724 1.921 0.062 +1.22 -0.44", "B7 -2.012 1.912 0.047 +1.41 -0.65", "N8 1.875 -3.228 0.282 -2.22 +1.22", "N9 -0.636 -3.230 0.286 -2.22 +1.28", "N10 3.109 -1.047 0.258 -2.21 +1.34", "N11 -1.900 -1.106 0.209 -2.20 +1.30", "N12 1.918 1.129 0.221 -2.20 +1.19", "N13 0.655 3.336 0.206 -2.20 +0.64", "N14 -1.936 3.335 0.191 -2.20 +0.53", "N15 -3.208 1.139 0.204 -2.20 +0.62", "B16 3.129 -2.499 0.269 +2.23 +1.15"]}, "references": {"O_N(+1)": "One O lies on a 3-fold site of N, with 3 B at 1.49 Å."}, "primitive_cell_Å": ["2.5040 0.0000 0.0000", "-1.2520 2.1685 0.0000", "0.0000 0.0000 6.6610"], "supercell_matrix": [[-2, 3, -1], [-2, 3, 1], [5, 3, -1]], "nearest_image_Å": 12.8}, "run_times": ["r²SCAN relaxation in VASP, with core levels and a triplet's single point, 2 runs (168 atoms): 354 to 676 s each on 16 vCPUs (AMD EPYC, Intel Xeon).", "r²SCAN relaxation of the perfect cell in VASP, with core levels (168 atoms): 107 s on 16 vCPUs (AMD EPYC).", "r²SCAN single point in VASP, and its Bader charges in critic2, 3 runs (168 atoms): 143 to 213 s each on 16 vCPUs (AMD EPYC, Intel Xeon).", "r²SCAN single points without a core hole and with each, in VASP, from a semilocal warm-up, 4 runs (168 atoms): 296 to 498 s each on 16 vCPUs (AMD EPYC, Intel Xeon).", "HSE06 single point without a core hole, in VASP, from a semilocal warm-up, 3 runs (168 atoms): 320 to 569 s each on 16 vCPUs (AMD EPYC, Intel Xeon).", "HSE06 single point with a core hole, in VASP, from a semilocal warm-up, 4 runs (168 atoms): 427 to 822 s each on 16 vCPUs (AMD EPYC, Intel Xeon).", "PBEsol single points without a core hole and with each, in VASP, from a semilocal warm-up, 3 runs (168 atoms): 116 to 199 s each on 16 vCPUs (AMD EPYC).", "PBEsol single point without a core hole, in VASP, from a semilocal warm-up (168 atoms): 57 s on 16 vCPUs (AMD EPYC)."]}